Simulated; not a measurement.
{"series": "A molecule breaks one of a surface atom's bonds (the etchant: HF; the surface: β-Si₃N₄(0001) with 6.0 NH₂ and 6.0 NH per nm²; the site: 1; the bond: to OH; the atom's end groups: (OH); the atom's bonds to the solid: 3)", "what_changes": "the proton's relay", "about": "These values are gathered from the members' own records, and the series may have further members that aren't given here. A pair of members is compared in the methods that have both. The methods disagree on it if two put it in opposite orders, each by more than any stated margin, and it's otherwise too close to tell if one is within that margin. Signs are counted likewise. A percentage is null where the mean size is within the margin. Agreement between methods doesn't show that they're right.", "quantities": [{"quantity": "the barrier from the lowest earlier minimum on the surface to the saddle, in eV"}, {"quantity": "the largest rise on the whole way from the reactants to the products, any desorption included, in eV"}, {"quantity": "the saddle's energy from the gas, in eV"}, {"quantity": "the adsorption energy, in eV", "methods_and_checks": ["Plane-wave PAW DFT on slabs in VASP 6.6.1, with no zero-point terms. A learned potential proposed the structures, r²SCAN+rVV10 converged them, and any other method is a single point on those. Where 17 saddles from the same search were set against experiments, mostly for small molecules on silicon and metals, r²SCAN+rVV10's energy from the gas was off by 0.38 eV on average (70% of their mean size), and too low in 16. Against seven measured activation energies of eliminations from silanes, halodisilanes and germanes in the gas, r²SCAN+rVV10 with zero-point terms was off by 0.18 eV on average (8%), and missed our mark on the changes between like reactions (0.28 eV off, or about 100% of their mean size). On those molecules ωB97M-V (7%) and CCSD(T) (5%) met our marks. The highest step of one atom's removal didn't predict the measured activation energies of eight whole etches of Si and SiO₂, and missed our mark. Three of those, all by halogens or their atoms, had a stage for which no path to a stable product was found, and the other five were off by 0.8 eV on average (about 80%). These checks, and any counts of repeated searches, are from calculations in our DFT code, another code. The quickest 26 of 28 steps that were searched afresh in both codes had the same sort of outcome, though in one a search found only a part of the path. Their r²SCAN+rVV10 barriers and other energies differed by a mean 0.018 eV (under 2%), and by at most 0.05 eV but for two reaction energies (0.13 and 0.28 eV), whose searches probably found different products. The other 2 weren't compared. RPBE has no dispersion term, so can put a state that dispersion binds, as it does a large adsorbed molecule, far too high. The methods' agreement is therefore also counted without it. A value “on a cluster” is a hybrid's on the slab, corrected to the named method on a cluster that is cut from it, and so isn't independent of that hybrid's."], "members": [{"member": "H₂O", "note": "Its own record lists a doubt.", "r²SCAN+rVV10": -1.37, "CCSD(T) on a cluster": -1.15, "HSE06-D3(BJ)": -1.27, "rev-vdW-DF2": -1.27, "RPBE": -0.72, "ωB97M-V on a cluster": -1.21}, {"member": "none", "note": "Its own record lists a doubt.", "r²SCAN+rVV10": -0.73, "CCSD(T) on a cluster": -0.62, "HSE06-D3(BJ)": -0.67, "rev-vdW-DF2": -0.69, "RPBE": -0.44, "ωB97M-V on a cluster": -0.65}], "agreement": {"margin": 0.03, "all methods but CCSD(T) on a cluster and RPBE and ωB97M-V on a cluster": {"on_each_member's_sign": {"agree": 2, "disagree": 0}, "on_each_pair's_order": {"agree": 1, "disagree": 0}}, "all methods": {"on_each_member's_sign": {"agree": 2, "disagree": 0}, "on_each_pair's_order": {"agree": 1, "disagree": 0}}, "HSE06-D3(BJ) against r²SCAN+rVV10": {"on_each_member's_sign": {"agree": 2, "disagree": 0}, "on_each_pair's_order": {"agree": 1, "disagree": 0}, "mean_difference": 0.08, "mean_absolute_difference_as_percent_of_the_mean_size": 7.6, "mean_absolute_difference_in_changes_between_members_as_percent_of_their_mean_size": 6.3}, "rev-vdW-DF2 against r²SCAN+rVV10": {"on_each_member's_sign": {"agree": 2, "disagree": 0}, "on_each_pair's_order": {"agree": 1, "disagree": 0}, "mean_difference": 0.07, "mean_absolute_difference_as_percent_of_the_mean_size": 6.7, "mean_absolute_difference_in_changes_between_members_as_percent_of_their_mean_size": 9.4}, "CCSD(T) on a cluster against r²SCAN+rVV10": {"on_each_member's_sign": {"agree": 2, "disagree": 0}, "on_each_pair's_order": {"agree": 1, "disagree": 0}, "mean_difference": 0.165, "mean_absolute_difference_as_percent_of_the_mean_size": 15.7, "mean_absolute_difference_in_changes_between_members_as_percent_of_their_mean_size": 17.2}, "RPBE against r²SCAN+rVV10": {"on_each_member's_sign": {"agree": 2, "disagree": 0}, "on_each_pair's_order": {"agree": 1, "disagree": 0}, "mean_difference": 0.47, "mean_absolute_difference_as_percent_of_the_mean_size": 44.8, "mean_absolute_difference_in_changes_between_members_as_percent_of_their_mean_size": 56.3}, "ωB97M-V on a cluster against r²SCAN+rVV10": {"on_each_member's_sign": {"agree": 2, "disagree": 0}, "on_each_pair's_order": {"agree": 1, "disagree": 0}, "mean_difference": 0.12, "mean_absolute_difference_as_percent_of_the_mean_size": 11.4, "mean_absolute_difference_in_changes_between_members_as_percent_of_their_mean_size": 12.5}}}, {"quantity": "the reaction energy, in eV", "methods_and_checks": ["Plane-wave PAW DFT on slabs in VASP 6.6.1, with no zero-point terms. A learned potential proposed the structures, r²SCAN+rVV10 converged them, and any other method is a single point on those. Where 17 saddles from the same search were set against experiments, mostly for small molecules on silicon and metals, r²SCAN+rVV10's energy from the gas was off by 0.38 eV on average (70% of their mean size), and too low in 16. Against seven measured activation energies of eliminations from silanes, halodisilanes and germanes in the gas, r²SCAN+rVV10 with zero-point terms was off by 0.18 eV on average (8%), and missed our mark on the changes between like reactions (0.28 eV off, or about 100% of their mean size). On those molecules ωB97M-V (7%) and CCSD(T) (5%) met our marks. The highest step of one atom's removal didn't predict the measured activation energies of eight whole etches of Si and SiO₂, and missed our mark. Three of those, all by halogens or their atoms, had a stage for which no path to a stable product was found, and the other five were off by 0.8 eV on average (about 80%). These checks, and any counts of repeated searches, are from calculations in our DFT code, another code. The quickest 26 of 28 steps that were searched afresh in both codes had the same sort of outcome, though in one a search found only a part of the path. Their r²SCAN+rVV10 barriers and other energies differed by a mean 0.018 eV (under 2%), and by at most 0.05 eV but for two reaction energies (0.13 and 0.28 eV), whose searches probably found different products. The other 2 weren't compared. RPBE has no dispersion term, so can put a state that dispersion binds, as it does a large adsorbed molecule, far too high. The methods' agreement is therefore also counted without it. A value “on a cluster” is a hybrid's on the slab, corrected to the named method on a cluster that is cut from it, and so isn't independent of that hybrid's. A relay comes back unchanged, so it can't change this energy. Any differences here only show which forms of the surface and the product each case's search found."], "members": [{"member": "H₂O", "note": "Its own record lists a doubt.", "r²SCAN+rVV10": -0.28, "CCSD(T) on a cluster": -0.22, "HSE06-D3(BJ)": -0.21, "rev-vdW-DF2": -0.23, "RPBE": -0.39, "ωB97M-V on a cluster": -0.23}, {"member": "none", "note": "Its own record lists a doubt.", "r²SCAN+rVV10": -0.28, "CCSD(T) on a cluster": -0.22, "HSE06-D3(BJ)": -0.21, "rev-vdW-DF2": -0.23, "RPBE": -0.38, "ωB97M-V on a cluster": -0.23}], "agreement": {"margin": 0.03, "all methods but CCSD(T) on a cluster and RPBE and ωB97M-V on a cluster": {"on_each_member's_sign": {"agree": 2, "disagree": 0}, "on_each_pair's_order": {"agree": 0, "disagree": 0, "too_close_to_tell": 1}}, "all methods": {"on_each_member's_sign": {"agree": 2, "disagree": 0}, "on_each_pair's_order": {"agree": 0, "disagree": 0, "too_close_to_tell": 1}}, "HSE06-D3(BJ) against r²SCAN+rVV10": {"on_each_member's_sign": {"agree": 2, "disagree": 0}, "on_each_pair's_order": {"agree": 0, "disagree": 0, "too_close_to_tell": 1}, "mean_difference": 0.07, "mean_absolute_difference_as_percent_of_the_mean_size": 25.0, "mean_absolute_difference_in_changes_between_members_as_percent_of_their_mean_size": null}, "rev-vdW-DF2 against r²SCAN+rVV10": {"on_each_member's_sign": {"agree": 2, "disagree": 0}, "on_each_pair's_order": {"agree": 0, "disagree": 0, "too_close_to_tell": 1}, "mean_difference": 0.05, "mean_absolute_difference_as_percent_of_the_mean_size": 17.9, "mean_absolute_difference_in_changes_between_members_as_percent_of_their_mean_size": null}, "CCSD(T) on a cluster against r²SCAN+rVV10": {"on_each_member's_sign": {"agree": 2, "disagree": 0}, "on_each_pair's_order": {"agree": 0, "disagree": 0, "too_close_to_tell": 1}, "mean_difference": 0.06, "mean_absolute_difference_as_percent_of_the_mean_size": 21.4, "mean_absolute_difference_in_changes_between_members_as_percent_of_their_mean_size": null}, "RPBE against r²SCAN+rVV10": {"on_each_member's_sign": {"agree": 2, "disagree": 0}, "on_each_pair's_order": {"agree": 0, "disagree": 0, "too_close_to_tell": 1}, "mean_difference": -0.105, "mean_absolute_difference_as_percent_of_the_mean_size": 37.5, "mean_absolute_difference_in_changes_between_members_as_percent_of_their_mean_size": null}, "ωB97M-V on a cluster against r²SCAN+rVV10": {"on_each_member's_sign": {"agree": 2, "disagree": 0}, "on_each_pair's_order": {"agree": 0, "disagree": 0, "too_close_to_tell": 1}, "mean_difference": 0.05, "mean_absolute_difference_as_percent_of_the_mean_size": 17.9, "mean_absolute_difference_in_changes_between_members_as_percent_of_their_mean_size": null}}}]}